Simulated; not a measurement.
{"formula": "Ti2AlN", "space_group": "P6_3/mmc", "property": "a first look at the mean thermal expansion and, from orthorhombic up, each axis's", "method": {"name": "quasi-harmonic phonons in a learned potential, starting from the crystal as relaxed in r²SCAN", "program": "the learned potential PET-OMat", "settings": {"potential": "PET-OMat"}, "run_in": "PET-OMat", "by_quantity": ["bulk modulus: PET-OMat, Reuss's bound at 300 K, on a structure that the potential relaxed and DFT didn't", "Grüneisen parameter: PET-OMat, quasi-harmonic to first order, on a structure that the potential relaxed and DFT didn't, at 300 K", "heat capacity: PET-OMat, quasi-harmonic to first order, at constant pressure, on a structure that the potential relaxed and DFT didn't, at 300 K", "linear thermal expansion: PET-OMat, quasi-harmonic to first order, on a structure that the potential relaxed and DFT didn't, at 300 K; a mean over directions", "mean linear thermal expansion: PET-OMat, quasi-harmonic to first order, on a structure that the potential relaxed and DFT didn't; a mean over directions"], "in_general": "The potential, not DFT, relaxes the crystal, whose phonons are calculated with it pulled and pushed. Grüneisen's relation gives the expansion, at the volume of 0 K. A potential's phonons can change erratically with strain. Which axis expands most is often wrong. The potential gives the forces and stresses. Our own scripts relax the crystal and take its compliance and force constants by finite differences, phonopy interpolates those, and the scripts sum over the modes.", "caveats": ["This first-order formula was chosen here over the full quasi-harmonic one because it matched measured expansions better, and this crystal may have been among those compared."]}, "structure": {"cell": {"a": 2.976, "c": 13.622}, "sites": [["Ti", "4f", "1/3", "2/3", 0.5856], ["Al", "2c", "1/3", "2/3", 0.25], ["N", "2a", 0, 0, 0]], "relaxed_in": "r²SCAN", "starting_structure": "a calculated one from the Materials Project"}, "values": {"mean_linear_thermal_expansion_at_300_K_by_a_learned_potential_in_10⁻⁶/K": 9.1, "mean_linear_thermal_expansion_from_300_to_1000_K_by_a_learned_potential_in_10⁻⁶/K": 10.5, "mean_Grüneisen_parameter_at_300_K_by_a_learned_potential": 1.52, "thermal_pressure_coefficient_at_300_K_by_a_learned_potential_in_MPa/K": 3.81, "Reuss_bulk_modulus_at_300_K_by_a_learned_potential_in_GPa": "136.2 (and 144.7 at 0 K without vibrations)", "heat_capacity_at_constant_pressure_at_300_K_by_a_learned_potential_in_J/(K·mol_of_atoms)": 20.3, "thermal_expansion_along_a_at_300_K_by_a_learned_potential_in_10⁻⁶/K": 10.0, "thermal_expansion_along_b_at_300_K_by_a_learned_potential_in_10⁻⁶/K": 10.0, "thermal_expansion_along_c_at_300_K_by_a_learned_potential_in_10⁻⁶/K": 7.2}, "notes_on_the_results": {"notes": ["Thermal expansion, quasi-harmonic to first order, in the learned potential PET-OMat, which learned PBE. The potential itself relaxed the crystal, to 13.26 Å³ per atom, and every value here is for that structure, which DFT didn't relax. The phonons are on a dense mesh, with the crystal pulled and pushed a little. The axes are those of its cell in P6_3/mmc, with a = 3.00 and c = 13.62 Å. The values along them are very unsure: the length of our pulls alone can part two equivalent directions by 10 × 10⁻⁶/K, as it did when hcp Zr was treated as orthorhombic. It leaves out electrons, spins, defects, melting and other changes of phase, and any anharmonicity beyond the modes' shift with strain.", "At 300 K the mean linear coefficient is 9.1 × 10⁻⁶/K: 10.0 across c and 7.2 along c. The mean coefficient is 3.5 at 100 K, 7.4 at 200 K, 9.9 at 400 K, 10.3 at 500 K, 10.7 at 700 K, 10.9 at 1000 K and 11.0 at 1300 K, and averages 10.5 from 300 to 1000 K. The modes and the stiffness are kept as at 0 K, so a real crystal's coefficient usually rises further when hot.", "At 300 K the coefficient is the mean Grüneisen parameter, 1.52, times the heat capacity, 2.50 J/(K cm³), over three times the bulk modulus, 139.4 GPa by Reuss's bound, all at the volume that zero-point motion gives at 0 K. The first two multiply to the thermal pressure coefficient, by which the pressure rises at fixed volume: 3.81 MPa/K.", "The lowest third of the modes, at 189 cm⁻¹ on average and with 53% of their kinetic energy on Ti, have a Grüneisen parameter of 1.51, and add 3.5 × 10⁻⁶/K to the mean coefficient. For the middle third (279 cm⁻¹, 76% on Ti) those are 1.57 and 3.3, and for the highest (509 cm⁻¹, 68% on N) 1.48 and 2.3.", "If the cell were held, the thermal pressure would grow by 3.86 across c and 3.66 along c, in MPa/K. The compliances that turn that into strain, at the volume of 0 K, are S₁₁ + S₁₂ = 3.62, S₁₃ = −1.08 and S₃₃ = 4.25 per TPa.", "Zero-point motion changes the static crystal's volume by +0.76%, and warming to 300 K by a further +0.46%. That takes the bulk modulus from the static crystal's 144.7 GPa to 136.2. The heat capacity at 300 K is 20.1 J/(K·mol of atoms) at constant volume, and 20.3 at constant pressure."], "on_the_method": {"caveats": ["The phonons are on a dense mesh, with the crystal pulled and pushed a little. The axes are those of its cell in P6_3/mmc, with a = 3.00 and c = 13.62 Å. The values along them are very unsure: the length of our pulls alone can part two equivalent directions by 10 × 10⁻⁶/K, as it did when hcp Zr was treated as orthorhombic. It leaves out electrons, spins, defects, melting and other changes of phase, and any anharmonicity beyond the modes' shift with strain."]}}, "run_times": {"this_calculation": ["The learned potential PET-OMat, relaxation (8 atoms): 8 s on 4 vCPUs (AMD EPYC).", "The learned potential PET-OMat, relaxation, and quasi-harmonic phonons in supercells (8-atom unit cell): 3.1 min on 4 vCPUs (AMD EPYC).", "Together these used 13 vCPU-minutes."]}}